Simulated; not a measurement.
{"series": "Core levels of the products of the adsorption of EtOH on the close-packed faces of bare metals", "what_changes": "the metal", "about": "These values are gathered from the members' own records, and the series may have further members that aren't given here. A pair of members is compared in the methods that have both. The methods disagree on it if two put it in opposite orders, each by more than any stated margin, and it's otherwise too close to tell if one is within that margin. Signs are counted likewise. A percentage is null where the mean size is within the margin. Agreement between methods doesn't show that they're right.", "quantities": [{"quantity": "O 1s binding energy from the Fermi level, in eV", "methods_and_checks": ["Plane-wave PAW DFT in VASP 6.6.1, as the difference of total energies with and without a core hole, corrected on a surface for the hole's periodic images. Each functional takes the same structure, which r²SCAN+rVV10 in our DFT code relaxed, mostly from a learned potential's proposal. Each element's binding energies are tied to one measured line, so the functionals' agreement on their size shows little, and it's their changes between members that test them. The runs have a frozen core, and on our test molecules r²SCAN's 2p shifts of Al, Si, P and S were on average 6 to 7% larger than all-electron PySCF's, by up to 0.6 eV, and some metals' were off by as large a share or more. A small shift whose initial- and final-state parts nearly cancel can be off by a larger one. A member with unlike atoms of an element gives the sort that its note names. Unless the quantity names an element, that atom can be of another element from one member to the next, as the one that binds comes first. Outside metals each face has its own zero, its vacuum level, so a change of binding energy between faces includes that of their potentials, and spectra wouldn't show it as it stands. Members can differ in their site and coverage, and their own records have the known errors."], "members": [{"member": "bare Ti(0001)", "note": "1s of O in C2H5O, bonded to C, and to 3 Ti of the surface; its sort is unchecked against measurements", "r²SCAN": 532.33, "RPBE": 532.29, "PBEsol": 532.46}, {"member": "bare Ta(110)", "note": "1s of O in C2H5O, bonded to C, and to 3 Ta of the surface", "r²SCAN": 532.29, "RPBE": 532.32, "PBEsol": 532.48}], "agreement": {"margin": 0.1, "all methods": {"on_each_member's_sign": {"agree": 2, "disagree": 0}, "on_each_pair's_order": {"agree": 0, "disagree": 0, "too_close_to_tell": 1}}, "RPBE against r²SCAN": {"on_each_member's_sign": {"agree": 2, "disagree": 0}, "on_each_pair's_order": {"agree": 0, "disagree": 0, "too_close_to_tell": 1}, "mean_difference": -0.005, "mean_absolute_difference_as_percent_of_the_mean_size": 0.0, "mean_absolute_difference_in_changes_between_members_as_percent_of_their_mean_size": null}, "PBEsol against r²SCAN": {"on_each_member's_sign": {"agree": 2, "disagree": 0}, "on_each_pair's_order": {"agree": 0, "disagree": 0, "too_close_to_tell": 1}, "mean_difference": 0.16, "mean_absolute_difference_as_percent_of_the_mean_size": 0.0, "mean_absolute_difference_in_changes_between_members_as_percent_of_their_mean_size": null}}}, {"quantity": "shift from free EtOH's O bonded to H and C, in eV", "methods_and_checks": ["Plane-wave PAW DFT in VASP 6.6.1, as the difference of total energies with and without a core hole, corrected on a surface for the hole's periodic images. Each functional takes the same structure, which r²SCAN+rVV10 in our DFT code relaxed, mostly from a learned potential's proposal. Each element's binding energies are tied to one measured line, so the functionals' agreement on their size shows little, and it's their changes between members that test them. The runs have a frozen core, and on our test molecules r²SCAN's 2p shifts of Al, Si, P and S were on average 6 to 7% larger than all-electron PySCF's, by up to 0.6 eV, and some metals' were off by as large a share or more. A small shift whose initial- and final-state parts nearly cancel can be off by a larger one. A member with unlike atoms of an element gives the sort that its note names. Unless the quantity names an element, that atom can be of another element from one member to the next, as the one that binds comes first. Outside metals each face has its own zero, its vacuum level, so a change of binding energy between faces includes that of their potentials, and spectra wouldn't show it as it stands. Members can differ in their site and coverage, and their own records have the known errors."], "members": [{"member": "bare Ti(0001)", "note": "1s of O in C2H5O, bonded to C, and to 3 Ti of the surface; counted from free EtOH's O bonded to H and C; its sort is unchecked against measurements", "r²SCAN": -1.87, "RPBE": -2.13, "PBEsol": -1.87}, {"member": "bare Ta(110)", "note": "1s of O in C2H5O, bonded to C, and to 3 Ta of the surface; counted from free EtOH's O bonded to H and C", "r²SCAN": -1.58, "RPBE": -1.75, "PBEsol": -1.47}], "agreement": {"margin": 0.1, "all methods": {"on_each_member's_sign": {"agree": 2, "disagree": 0}, "on_each_pair's_order": {"agree": 1, "disagree": 0}}, "RPBE against r²SCAN": {"on_each_member's_sign": {"agree": 2, "disagree": 0}, "on_each_pair's_order": {"agree": 1, "disagree": 0}, "mean_difference": -0.215, "mean_absolute_difference_as_percent_of_the_mean_size": 12.5, "mean_absolute_difference_in_changes_between_members_as_percent_of_their_mean_size": 31.0}, "PBEsol against r²SCAN": {"on_each_member's_sign": {"agree": 2, "disagree": 0}, "on_each_pair's_order": {"agree": 1, "disagree": 0}, "mean_difference": 0.055, "mean_absolute_difference_as_percent_of_the_mean_size": 3.2, "mean_absolute_difference_in_changes_between_members_as_percent_of_their_mean_size": 37.9}}}, {"quantity": "C 1s binding energy from the Fermi level, in eV", "methods_and_checks": ["Plane-wave PAW DFT in VASP 6.6.1, as the difference of total energies with and without a core hole, corrected on a surface for the hole's periodic images. Each functional takes the same structure, which r²SCAN+rVV10 in our DFT code relaxed, mostly from a learned potential's proposal. Each element's binding energies are tied to one measured line, so the functionals' agreement on their size shows little, and it's their changes between members that test them. The runs have a frozen core, and on our test molecules r²SCAN's 2p shifts of Al, Si, P and S were on average 6 to 7% larger than all-electron PySCF's, by up to 0.6 eV, and some metals' were off by as large a share or more. A small shift whose initial- and final-state parts nearly cancel can be off by a larger one. A member with unlike atoms of an element gives the sort that its note names. Unless the quantity names an element, that atom can be of another element from one member to the next, as the one that binds comes first. Outside metals each face has its own zero, its vacuum level, so a change of binding energy between faces includes that of their potentials, and spectra wouldn't show it as it stands. Members can differ in their site and coverage, and their own records have the known errors."], "members": [{"member": "bare Ti(0001)", "note": "1s of C in C2H5O, bonded to 2 H, O and C; its sort is unchecked against measurements", "r²SCAN": 286.66, "RPBE": 286.59, "PBEsol": 286.58}, {"member": "bare Ta(110)", "note": "1s of C in C2H5O, bonded to 2 H, O and C", "r²SCAN": 286.35, "RPBE": 286.3, "PBEsol": 286.27}], "agreement": {"margin": 0.1, "all methods": {"on_each_member's_sign": {"agree": 2, "disagree": 0}, "on_each_pair's_order": {"agree": 1, "disagree": 0}}, "RPBE against r²SCAN": {"on_each_member's_sign": {"agree": 2, "disagree": 0}, "on_each_pair's_order": {"agree": 1, "disagree": 0}, "mean_difference": -0.06, "mean_absolute_difference_as_percent_of_the_mean_size": 0.0, "mean_absolute_difference_in_changes_between_members_as_percent_of_their_mean_size": 6.5}, "PBEsol against r²SCAN": {"on_each_member's_sign": {"agree": 2, "disagree": 0}, "on_each_pair's_order": {"agree": 1, "disagree": 0}, "mean_difference": -0.08, "mean_absolute_difference_as_percent_of_the_mean_size": 0.0, "mean_absolute_difference_in_changes_between_members_as_percent_of_their_mean_size": 0.0}}}, {"quantity": "shift from free EtOH's C bonded to 2 H, O and C, in eV", "methods_and_checks": ["Plane-wave PAW DFT in VASP 6.6.1, as the difference of total energies with and without a core hole, corrected on a surface for the hole's periodic images. Each functional takes the same structure, which r²SCAN+rVV10 in our DFT code relaxed, mostly from a learned potential's proposal. Each element's binding energies are tied to one measured line, so the functionals' agreement on their size shows little, and it's their changes between members that test them. The runs have a frozen core, and on our test molecules r²SCAN's 2p shifts of Al, Si, P and S were on average 6 to 7% larger than all-electron PySCF's, by up to 0.6 eV, and some metals' were off by as large a share or more. A small shift whose initial- and final-state parts nearly cancel can be off by a larger one. A member with unlike atoms of an element gives the sort that its note names. Unless the quantity names an element, that atom can be of another element from one member to the next, as the one that binds comes first. Outside metals each face has its own zero, its vacuum level, so a change of binding energy between faces includes that of their potentials, and spectra wouldn't show it as it stands. Members can differ in their site and coverage, and their own records have the known errors."], "members": [{"member": "bare Ti(0001)", "note": "1s of C in C2H5O, bonded to 2 H, O and C; counted from free EtOH's C bonded to 2 H, O and C; its sort is unchecked against measurements", "r²SCAN": -1.12, "RPBE": -1.36, "PBEsol": -1.29}, {"member": "bare Ta(110)", "note": "1s of C in C2H5O, bonded to 2 H, O and C; counted from free EtOH's C bonded to 2 H, O and C", "r²SCAN": -1.11, "RPBE": -1.31, "PBEsol": -1.2}], "agreement": {"margin": 0.1, "all methods": {"on_each_member's_sign": {"agree": 2, "disagree": 0}, "on_each_pair's_order": {"agree": 0, "disagree": 0, "too_close_to_tell": 1}}, "RPBE against r²SCAN": {"on_each_member's_sign": {"agree": 2, "disagree": 0}, "on_each_pair's_order": {"agree": 0, "disagree": 0, "too_close_to_tell": 1}, "mean_difference": -0.22, "mean_absolute_difference_as_percent_of_the_mean_size": 19.7, "mean_absolute_difference_in_changes_between_members_as_percent_of_their_mean_size": null}, "PBEsol against r²SCAN": {"on_each_member's_sign": {"agree": 2, "disagree": 0}, "on_each_pair's_order": {"agree": 0, "disagree": 0, "too_close_to_tell": 1}, "mean_difference": -0.13, "mean_absolute_difference_as_percent_of_the_mean_size": 11.7, "mean_absolute_difference_in_changes_between_members_as_percent_of_their_mean_size": null}}}, {"quantity": "shift from free EtOH's C bonded to 3 H and C, in eV", "methods_and_checks": ["Plane-wave PAW DFT in VASP 6.6.1, as the difference of total energies with and without a core hole, corrected on a surface for the hole's periodic images. Each functional takes the same structure, which r²SCAN+rVV10 in our DFT code relaxed, mostly from a learned potential's proposal. Each element's binding energies are tied to one measured line, so the functionals' agreement on their size shows little, and it's their changes between members that test them. The runs have a frozen core, and on our test molecules r²SCAN's 2p shifts of Al, Si, P and S were on average 6 to 7% larger than all-electron PySCF's, by up to 0.6 eV, and some metals' were off by as large a share or more. A small shift whose initial- and final-state parts nearly cancel can be off by a larger one. A member with unlike atoms of an element gives the sort that its note names. Unless the quantity names an element, that atom can be of another element from one member to the next, as the one that binds comes first. Outside metals each face has its own zero, its vacuum level, so a change of binding energy between faces includes that of their potentials, and spectra wouldn't show it as it stands. Members can differ in their site and coverage, and their own records have the known errors."], "members": [{"member": "bare Ti(0001)", "note": "1s of C in C2H5O, bonded to 3 H and C; counted from free EtOH's C bonded to 3 H and C; its sort is unchecked against measurements", "r²SCAN": -0.98, "RPBE": -1.19, "PBEsol": -1.12}, {"member": "bare Ta(110)", "note": "1s of C in C2H5O, bonded to 3 H and C; counted from free EtOH's C bonded to 3 H and C", "r²SCAN": -0.9, "RPBE": -1.06, "PBEsol": -0.97}], "agreement": {"margin": 0.1, "all methods": {"on_each_member's_sign": {"agree": 2, "disagree": 0}, "on_each_pair's_order": {"agree": 0, "disagree": 0, "too_close_to_tell": 1}}, "RPBE against r²SCAN": {"on_each_member's_sign": {"agree": 2, "disagree": 0}, "on_each_pair's_order": {"agree": 0, "disagree": 0, "too_close_to_tell": 1}, "mean_difference": -0.185, "mean_absolute_difference_as_percent_of_the_mean_size": 19.7, "mean_absolute_difference_in_changes_between_members_as_percent_of_their_mean_size": null}, "PBEsol against r²SCAN": {"on_each_member's_sign": {"agree": 2, "disagree": 0}, "on_each_pair's_order": {"agree": 0, "disagree": 0, "too_close_to_tell": 1}, "mean_difference": -0.105, "mean_absolute_difference_as_percent_of_the_mean_size": 11.2, "mean_absolute_difference_in_changes_between_members_as_percent_of_their_mean_size": null}}}, {"quantity": "shift from the substrate's own line, of a surface atom that the species has changed, in eV", "methods_and_checks": ["Plane-wave PAW DFT in VASP 6.6.1, as the difference of total energies with and without a core hole, corrected on a surface for the hole's periodic images. Each functional takes the same structure, which r²SCAN+rVV10 in our DFT code relaxed, mostly from a learned potential's proposal. Each element's binding energies are tied to one measured line, so the functionals' agreement on their size shows little, and it's their changes between members that test them. The runs have a frozen core, and on our test molecules r²SCAN's 2p shifts of Al, Si, P and S were on average 6 to 7% larger than all-electron PySCF's, by up to 0.6 eV, and some metals' were off by as large a share or more. A small shift whose initial- and final-state parts nearly cancel can be off by a larger one. A member with unlike atoms of an element gives the sort that its note names. Unless the quantity names an element, that atom can be of another element from one member to the next, as the one that binds comes first. Outside metals each face has its own zero, its vacuum level, so a change of binding energy between faces includes that of their potentials, and spectra wouldn't show it as it stands. Members can differ in their site and coverage, and their own records have the known errors."], "members": [{"member": "bare Ti(0001)", "note": "2p3/2 of surface Ti bonded to 9 Ti, and to O of the species; its sort is unchecked against measurements", "r²SCAN": 0.06, "RPBE": 0.07, "PBEsol": 0.08}, {"member": "bare Ta(110)", "note": "4f7/2 of surface Ta bonded to 10 Ta, and to O of the species", "r²SCAN": 0.49, "RPBE": 0.46, "PBEsol": 0.46}], "agreement": {"margin": 0.1, "all methods": {"on_each_member's_sign": {"agree": 1, "disagree": 0, "too_close_to_tell": 1}, "on_each_pair's_order": {"agree": 1, "disagree": 0}}, "RPBE against r²SCAN": {"on_each_member's_sign": {"agree": 1, "disagree": 0, "too_close_to_tell": 1}, "on_each_pair's_order": {"agree": 1, "disagree": 0}, "mean_difference": -0.01, "mean_absolute_difference_as_percent_of_the_mean_size": 7.3, "mean_absolute_difference_in_changes_between_members_as_percent_of_their_mean_size": 9.3}, "PBEsol against r²SCAN": {"on_each_member's_sign": {"agree": 1, "disagree": 0, "too_close_to_tell": 1}, "on_each_pair's_order": {"agree": 1, "disagree": 0}, "mean_difference": -0.005, "mean_absolute_difference_as_percent_of_the_mean_size": 9.1, "mean_absolute_difference_in_changes_between_members_as_percent_of_their_mean_size": 11.6}}}]}